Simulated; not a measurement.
{"formula": "Sr4PdGa3", "space_group": "Pmm2", "property": "optical response and colour of a metal", "method": {"name": "r²SCAN", "program": "dft", "known_error": "In our tests on 21 metals, its reflectance near 633 nm missed the measured one by 4 percentage points in the median, but by 19 to 28 in copper, TiN and AuAl₂, and in an earlier test by 38 in VN."}, "notes": ["The spectrum is that of independent particles, without local fields or spin–orbit coupling. The free electrons' damping isn't calculated, but taken as 0.1 eV. The transitions between bands are smeared by 0.1 eV, and their lifetimes, which would smooth peaks and dips, are left out.", "A reflectance is a flat surface's at normal incidence, and the colour is that of its mirror reflection in daylight. They and ε are means over polarisations. The film is free-standing and has that mean ε, and the sunlight is AM1.5G. The sphere is far smaller than the wavelength, and a value for a range is a mean over photon energy.", "The lowest plasmon is taken as the first energy at which ε₁ rises through zero with an ε₂ under 2, or under 5 if that zero is sharp. The strongest peak of energy loss can lie far higher. Over 8 eV ε₁ often grazes zero, so the plasmon can be many eV wide, and another zero could have counted. Its energy hasn't been tested against measurement."], "structure": {"cell": {"a": 4.441, "b": 4.761, "c": 11.481}, "sites": [["Sr", "1a", 0, 0, 0], ["Sr", "1b", 0, 0.5, 0.4927], ["Sr", "1c", 0.5, 0, 0.7133], ["Sr", "1d", 0.5, 0.5, 0.2105], ["Pd", "1a", 0, 0, 0.2996], ["Ga", "1b", 0, 0.5, 0.7953], ["Ga", "1c", 0.5, 0, 0.4044], ["Ga", "1d", 0.5, 0.5, 0.9154]], "relaxed_in": "r²SCAN", "starting_structure": "a calculated one from the Alexandria database"}, "values": {"unscreened_plasma_energy_of_free_electrons_eV": 2.71, "least_unscreened_plasma_energy_over_polarisations_eV": 1.84, "polarisation_of_plasmon_and_onset": "along a", "lowest_plasmon_eV": 10.47, "interband_onset_eV": null, "reflectance_percent": {"450 nm": 46, "550 nm": 46, "633 nm": 52, "650 nm": 53}, "permittivity_at_633_nm": {"ε1": -3.4, "ε2": 10}, "interband_ε2": {"0.5 eV": 53, "0.75 eV": 40, "1 eV": 22, "1.25 eV": 15, "1.5 eV": 20, "2 eV": 10, "3 eV": 6.5, "5 eV": 4.0}, "plasmonic_quality_−ε1/ε2_at_633_nm": 0.33, "colour_CIELAB": {"L*": 74, "a*": 3, "b*": 2, "C*": 4}, "sunlight_absorbed_by_an_opaque_piece_percent": 45, "daylight_through_a_10_nm_film_percent": 41, "width_of_hyperbolic_range_eV": 0.0, "absorption_of_a_small_sphere_in_water_um2_per_um3": {"400 to 700 nm": 28, "700 to 1350 nm": 8.2}, "mean_interband_ε2_from_800_to_2500_nm": 28}, "ground_state": {"method": "r²SCAN", "program": "dft", "energy_above_hull_meV_per_atom": 21, "magnetic_order": "none"}, "notes_on_the_results": {"notes": ["The free electrons' plasma energy is 2.71 eV (3.1 along a, 3.0 along b and 1.8 along c). The plasmon is given for light polarised along a, where the crystal conducts best. That polarisation's ε₁ first rises through zero at 0.52 eV, but with an ε₂ of 74 that is too damped to count as a plasmon. The lowest zero that is sharp, or has little loss, is the plasmon at 10.47 eV.", "For light polarised along a, the ε₂ of the transitions between bands is already over 1 at 0.3 eV, the lowest energy that is looked at, so no onset is given. A clear window, in which it stays under 1 just above the plasmon, is looked for only where the plasmon lies under 5 eV.", "At 633 nm, by axis, ε is −8.4 + 8.8i along a, −0.30 + 7.8i along b and −1.5 + 14i along c. Depending on the polarisation, it reflects 65% along a, 39% along b and 50% along c, a contrast of 26 points.", "The absorption of a small sphere of it in water has no strong, clear peak between 0.5 and 5 eV, but rises to 94 μm² per μm³ by 5 eV. The sphere's plasmon needs ε₁ near −3.5 and a small ε₂.", "From 3.23 eV to 5.68 eV, ε₁ is negative for one polarisation and positive for another, and that is the widest of several such stretches. But to count as hyperbolic it has to be larger in size than ε₂ in both, and no such range is 0.05 eV wide. Within that stretch it comes nearest at 3.48 eV, where ε is −3.6 + 4.3i along a, 1.4 + 5.5i along b and −0.42 + 6.1i along c."]}, "run_times": {"this_property": ["r²SCAN single point with independent-particle optics (8 atoms, 252 k-points, 126-point k-mesh for the optics, 141 bands, k·p interpolation between the k-points): 1.8 min on 4 vCPUs (AMD EPYC)."]}}